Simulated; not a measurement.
{"formula": "CaZr2TeO8", "space_group": "Cmmm", "property": "point defect", "of": {"defect": "Zr on Ca's site"}, "method": {"name": "r²SCAN supercell at one k-point, searched from several starting structures in PBEsol, corrected for its size, and set against HSE06's band edges", "program": "VASP 6.6.1, with our DFT code for the band edges and the permittivity, and pydefect 0.10.1 for the correction"}, "notes": ["Charges from +2 to 0 were calculated, in a supercell of 48 atoms whose images lie 9.5 Å apart. There, at one mean-value k-point, away from Γ, VASP relaxed eleven defect structures with PBEsol, and then, with r²SCAN, the best at each charge that the defect held. A relaxation stops, often at its first step in the second functional, once it is predicted to gain under 4 meV more in the first or 8 meV in the second, and that gain is counted. One that runs out of steps may have up to 50 meV left. The size correction (after Kumagai and Oba) uses a static permittivity of 15.9 to 19.2 by axis.", "The remaining notes are on the crystal's structure and ground state.", "The gap in r²SCAN is typically 20 to 30% too narrow, by our tests."], "caution": "Some of these results are doubtful; see the notes after them.", "structure": {"cell": {"a": 6.759, "b": 6.889, "c": 6.605}, "sites": [["Ca", "2a", 0, 0, 0], ["Zr", "4l", 0, 0.5, 0.2442], ["Te", "2d", 0, 0, 0.5], ["O", "4i", 0, 0.3204, 0], ["O", "4j", 0, 0.285, 0.5], ["O", "8o", 0.195, 0, 0.2894]], "relaxed_in": "r²SCAN", "starting_structure": "a calculated one from the Alexandria database"}, "values": {"host_band_gap_eV": 3.94, "stable_charges": [2, 0], "further_charges_may_be_stable": true, "transition_levels": [{"charges": "+2/0", "above_valence_band_eV": 2.44, "below_conduction_band_eV": 1.5}], "formation_energy_with_fermi_level_at_valence_band_top_eV": {"+2": -3.85, "+1": -1.09, "0": 1.02}, "formation_energy_with_fermi_level_in_mid_gap_eV": 0.09, "growth_for_these_energies": {"favours_the_defect": "most", "chemical_potentials_from_elements_at_0_K_eV": {"Zr": -9.03, "Ca": -6.3}, "in_equilibrium_with": ["the phases into which the crystal would decompose, in its place", "O₂ gas at 1000 K and 1 bar", "solid ZrO₂ from the Materials Project", "solid CaZrTeO₆ from our own calculations", "solid CaTe₂O₅ from the Materials Project"]}, "opposite_growth": {"chemical_potentials_from_elements_at_0_K_eV": {"Zr": -9.03, "Ca": -6.13}, "in_equilibrium_with": ["the phases into which the crystal would decompose, in its place", "O₂ gas at 1000 K and 1 bar", "solid ZrO₂ from the Materials Project", "solid CaZrTeO₆ from our own calculations", "solid Ca₅Te₃O₁₄ from the Materials Project"], "adds_to_formation_energy_eV": 0.17}, "capture_of_a_carrier": {"charge_before": 0, "captures": "hole", "zero_phonon_line_eV": 2.11, "relaxation_energy_eV": 1.0, "mean_phonon_energy_meV": 68, "huang_rhys_factor": 14.6, "classical_barrier_to_nonradiative_capture_eV": 0.31, "emission_peak_if_radiative_eV": 1.11, "emission_width_at_300_K_eV": 0.66}}, "ground_state": {"method": "r²SCAN", "program": "our DFT code", "energy_above_hull_meV_per_atom": 63, "magnetic_order": "none"}, "notes_on_the_results": {"notes": ["Aligned by the mean electrostatic potential, HSE06's valence-band top lies 0.80 eV below r²SCAN's, and its conduction-band bottom 0.34 eV above r²SCAN's, whose gap is 2.80 eV with the supercell's settings. These values leave out spin–orbit coupling, which hardly changes the ground state's gap. Unless it is said below, a deep level stays put while those edges move, so its depth changes by that edge's shift.", "The level (+2/0) takes more than one electron at once (negative U), and there the charge +1 lies 0.33 eV higher.", "At a charge of +2, it has 6 O at 2.07 to 2.18 Å, where Ca had 6 O at 2.21 to 2.32 Å. At a charge of 0, it has 6 O at 1.97 to 2.25 Å, where Ca had 6 O at 2.21 to 2.32 Å.", "These energies put the crystal 63 meV per atom above its competing phases of other formulas, so it is taken as level with them, which narrows the chemical potentials' range or fixes them.", "At a charge of 0 the defect can capture a hole from the valence-band top, which frees 2.11 eV. The atoms then move, by 2.1 amu^½ Å in mass-weighted distance, and give 1.00 eV to phonons, so the emission peaks at 1.11 eV. Of that relaxation, 0.29 eV is the correction for the cell's size, mostly for the ions' polarisation beyond it. The motion and its forces are only those within the cell. By the forces that set off that motion, the phonons' mean energy is 68 meV, and so the Huang–Rhys factor is 15. That makes the band 0.61 eV wide at half its height in the cold, and 0.66 eV at 300 K. The two states' parabolas cross 0.31 eV up, which is the classical barrier to capture without light. Any error in HSE06's gap passes into these energies. This capture is at the level (+1/0), 2.11 eV above the valence-band top and 1.83 eV below the conduction-band bottom. That isn't among the levels above, since the state at a charge of +1 misses being stable by 0.33 eV where it comes nearest. In that state, with one unpaired electron, it has 6 O at 2.07 to 2.21 Å, where Ca had 6 O at 2.21 to 2.32 Å. Stiff modes rule the phonons' mean energy, so the Huang–Rhys factor is a lower bound. The hole is taken from its band's edge, though by this method it first traps itself in this crystal, by 0.57 eV, which would lower the zero-phonon line by as much. In our tests in GaN, this method's emission peaks were 0.15 to 0.9 eV too low.", "Where Zr has a partly filled d or f shell, its levels are less sure, since r²SCAN misplaces such a shell. No run was made at a negative charge, since the search stops where PBEsol shows no level of the defect's own for more electrons, so such a state isn't ruled out.", "O₂ is taken as no richer than at 1000 K and 1 bar, and all else is at 0 K. With the Fermi level less than 1.93 eV above the valence-band top its energy is below zero, so it would form until it had pushed the Fermi level back. No growth is in equilibrium with so unstable a crystal. Its own atoms' chemical potentials are on average 0.06 eV higher than those that are used, and one element's may be many times that, which would shift the formation energies, but not the levels.", "Only the nearest neighbours are listed, so longer bonds may be left out. HSE06 often makes so wide a gap too narrow, by a few tenths of an eV or, in the widest, by over 2 eV, so levels may lie further from one edge or both than is given, and one just inside the true gap may be missed. The edges' error also passes into the formation energies of charged states, and of those with a shallow or localised carrier."], "on_the_method": {"known_error": "This sort of defect wasn't checked systematically, but donors' levels deeper than 0.1 eV were 0.4 eV from measured ones on average, and anion vacancies' 0.6 eV; formation energies were 0.5 eV off for Schottky and Frenkel pairs, nearly all in halides, and a like calculation of neutral oxygen vacancies was 0.8 eV off."}}, "run_times": {"this_property": ["Our DFT code, r²SCAN single point (12 atoms, 72 k-points): 8 s on 4 vCPUs (Intel Xeon).", "Our DFT code, HSE06 single point (12 atoms, 64 k-points): 36 s on 16 vCPUs (Intel Xeon).", "Our DFT code, r²SCAN single point with band energies (12 atoms, 108 k-points, bands at 4 k-points): 10 s on 4 vCPUs (Intel Xeon).", "Our DFT code, r²SCAN DFPT Γ-point phonons, permittivity and Born charges with their ground state (12 atoms, 72 k-points, further k-points of its own for the field's response): 27 s on 16 vCPUs (AMD EPYC).", "pydefect, finite-size charge corrections, 10 runs: 2 to 3 s each on 4 vCPUs (AMD EPYC), summing to 27 s.", "Its runs, timed or not, include those on the perfect crystal, and any on an element, but not those behind its hull of competing phases."]}}